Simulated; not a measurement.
{"formula": "La2Ni2Au", "space_group": "Cmmm", "property": "relaxed structure and formation energy", "method": {"name": "r²SCAN", "program": "dft", "known_error": "On alloys and other crystals with few anions or none in our tests, it missed measured formation enthalpies by 0.05 eV per atom and volumes by 1.5% on average. Its competing phases and elements may have used any of our builds. Put on one zero, their energies agreed within 0.13 meV per atom in nine of ten, but about one magnetic run in fifty ended in another state."}, "notes": ["A learned potential took the relaxation's first steps, and DFT finished it. No distortion of lower symmetry was looked for, except any that an order of spins or orbitals brings, so the crystal may be unstable against one.", "The values with spin–orbit coupling rest on a further run, with no atom moved. All the others leave it out.", "The hull is built from a list of measured and predicted phases of these elements, in the same method. Most of those were relaxed by a learned potential and then loosely by DFT, which in a few left the potential's cell as it was.", "In our tests the cohesive energies of 22 transition metals missed by 0.4 eV per atom on average, and a compound carries its elements' errors in proportion.", "The states at the Fermi level are averaged over about 0.1 eV.", "The formation energy is relative to double hcp La, ferromagnetic fcc Ni and fcc Au.", "Our list of phases has no other structure of this formula, so none was compared."], "structure": {"cell": {"a": 3.967, "b": 13.952, "c": 3.873}, "sites": [["La", "4i", 0, 0.1309, 0], ["Ni", "4j", 0, 0.3021, 0.5], ["Au", "2c", 0.5, 0, 0.5]], "relaxed_in": "r²SCAN", "before_relaxation": {"source": "a calculated one from the Alexandria database", "space_group": "Cmmm", "cell": {"a": 4.009, "b": 14.111, "c": 3.854}, "sites": [["La", "4i", 0, 0.1312, 0], ["Ni", "4j", 0, 0.3025, 0.5], ["Au", "2c", 0.5, 0, 0.5]]}}, "values": {"formation_energy_eV_per_atom": -0.519, "energy_above_hull_meV_per_atom": 10, "cohesive_energy_eV_per_atom": 4.64, "band_gap_eV": 0.0, "states_at_fermi_level_per_eV_per_atom": 0.75, "unenhanced_sommerfeld_coefficient_mJ_per_K2_per_mol_of_atoms": 1.77, "density_g_per_cm3": 9.17, "volume_Å3_per_atom": 21.44, "magnetic_order": "none", "formation_energy_with_spin_orbit_eV_per_atom": -0.528, "band_gap_with_spin_orbit_eV": 0.0, "states_at_fermi_level_with_spin_orbit_per_eV_per_atom": 0.77, "dimensions_of_bonding": 3, "is_polar": false, "nearest_neighbours_Å": {"Ni–Ni": 2.46, "Ni–Au": 2.76, "La–Ni": 2.93}, "neighbours": {"La": "6 Ni (4 at 2.93 and 2 at 3.07 Å), 4 Au at 3.32 Å and 7 La (1 at 3.65, 4 at 3.87 and 2 at 3.97 Å)", "Ni": "2 Ni at 2.46 Å (108° apart), 1 Au at 2.76 Å and 6 La (4 at 2.93 and 2 at 3.07 Å)", "Au": "2 Ni at 2.76 Å (180° apart) and 8 La at 3.32 Å"}, "shortest_distances_of_other_pairs_Å": {"Au–Au": 3.87}, "lowest_mixture_of_other_formulas": [{"formula": "La3Ni2Au2", "space_group": "C2/m", "share_of_atoms": 0.7, "formation_energy_eV_per_atom": -0.638, "structure_is_by_analogy": true}, {"formula": "La7Ni16", "space_group": "I-42m", "share_of_atoms": 0.256, "formation_energy_eV_per_atom": -0.278, "structure_is_from": "the Materials Project"}, {"formula": "LaNi", "space_group": "Cmcm", "share_of_atoms": 0.044, "formation_energy_eV_per_atom": -0.264, "structure_is_from": "the Materials Project"}], "energy_above_that_mixture_meV_per_atom": 10}, "notes_on_the_results": {"notes": ["The relaxed crystal is itself among the listed phases, one from Alexandria.", "No lower state came from starting with parallel or opposed spins."]}, "run_times": {"relaxation_and_ground_state": ["The learned potential PET-OMat, first guess at the structure, which DFT may not use (5 atoms): 8 s on 4 vCPUs (AMD EPYC).", "r²SCAN single point, 16 runs: from 7 s (5 atoms, 384 k-points, light settings) to 34 s (10 atoms, 160 k-points, spin-polarised, light settings) on 4 vCPUs (AMD EPYC), summing to 4.4 min.", "r²SCAN single point (10 atoms, 192 k-points, spin-polarised, light settings): 10 s on 16 vCPUs (AMD EPYC).", "r²SCAN relaxation (5 atoms, 336 k-points, 4 steps): 14 s on 4 vCPUs (AMD EPYC).", "r²SCAN relaxation (5 atoms, 880 k-points, 4 steps): 11 s on 16 vCPUs (AMD EPYC).", "r²SCAN single point with band energies (5 atoms, 400 k-points, bands at 351 k-points): 17 s on 4 vCPUs (AMD EPYC).", "r²SCAN single point with density of states (5 atoms, 192 k-points, 1,536-point k-mesh for the density of states): 12 s on 4 vCPUs (AMD EPYC).", "r²SCAN+SOC single point with density of states (5 atoms, 192 k-points, 1,536-point k-mesh for the density of states): 16 s on 16 vCPUs (AMD EPYC).", "Together these used 31 vCPU-minutes."]}}